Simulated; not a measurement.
{"formula": "Na3Zn2RuO6", "space_group": "C2/m", "property": "refractive index and optical absorption", "method": {"name": "r²SCAN by independent particles, moved to HSE06's gap, without excitons, local fields, phonons or spin–orbit coupling", "program": "dft", "known_error": "We have no test on magnets, and in our tests on 54 other crystals with direct gaps over 1.2 eV, it missed the refractive index measured below the gap by 3% on average."}, "notes": ["In a magnet one shift for all transitions is crude, and those within an ion's own shell, which colour many such crystals, are missing. Its magnetic order, with its orbitals, has less symmetry than the given structure, and so adds to any difference between polarisations. Domains, or warmth, would average that part out.", "The onsets share the error of HSE06's gap. In our one test on a magnet of a 4d or 5d metal HSE06's gap was about 2 eV wider than the measured one, and in 44 magnetic insulators of 3d metals it missed by 0.7 eV on average.", "The remaining notes are on the crystal's structure and ground state.", "r²SCAN can choose the wrong magnetic order, or give one to a crystal that really has none."], "caution": "The crystal's structure or ground state is in some doubt; see the notes after the results.", "structure": {"cell": {"a": 5.318, "b": 9.206, "c": 5.576, "beta": 108.65}, "sites": [["Na", "2a", 0, 0, 0], ["Na", "4g", 0, 0.3283, 0], ["Zn", "4h", 0, 0.1665, 0.5], ["Ru", "2d", 0, 0.5, 0.5], ["O", "4i", 0.2579, 0, 0.704], ["O", "8j", 0.2244, 0.3442, 0.7059]], "relaxed_in": "r²SCAN", "starting_structure": "a calculated one from the Alexandria database"}, "values": {"refractive_index_at_long_wavelengths": 2.21, "electronic_permittivity": 4.91, "refractive_index_at_589_nm": 2.45, "refractive_index_at_589_nm_by_polarisation": {"perpendicular to the ab plane": 2.13, "at 20° from b": 2.55, "at 20° from a": 2.65}, "birefringence_at_long_wavelengths": 0.319, "birefringence_at_589_nm": 0.518, "abbe_number": null, "onset_of_direct_absorption_at_1_per_μm_eV": 2.54, "onset_above_band_gap_eV": 0.04, "onset_of_direct_absorption_at_10_per_μm_eV": 2.73, "direct_absorption_at_589_nm_per_μm": 0, "efficiency_of_an_ideal_solar_cell_0.5_μm_thick_by_direct_absorption_percent": 11.5}, "ground_state": {"method": "r²SCAN", "program": "dft", "energy_above_hull_meV_per_atom": 18, "magnetic_order": "antiferromagnetic"}, "notes_on_the_results": {"notes": ["Every transition is moved up by 1.23 eV, which makes the least direct gap 2.51 eV, as in HSE06. That is also its band gap, to within 0.02 eV.", "The transition across r²SCAN's least direct gap is forbidden or nearly so: its Kane energy 2|p|²/m is under 0.01 eV. No transition at that point up to 3.0 eV higher has a mean Kane energy of 1 eV.", "Some polarisation reaches 1 per μm at 2.52 eV, and at 2.69 eV all of them do, a spread of 0.17 eV. The first polarisation lies at 47° from a and the last at 9° from c, 52° apart.", "Up to 10 eV, the mean ε₂, smoothed by 0.1 eV, has peaks of 5.7 at 3.1 eV, 2.0 at 4.9 eV, 8.1 at 7.3 eV and 4.8 at 8.0 eV.", "The mean index rises by 0.4588 from 656 to 486 nm, for an Abbe number of 3.2, which doesn't count, since the crystal absorbs at or near those wavelengths.", "Sunlight (AM1.5G) offers 6.2 mA/cm² above the band gap of 2.50 eV, of which a film 500 nm thick on a mirror, with no reflection at its front, absorbs 5.7. With only the radiative loss of a perfect absorber with that gap, a film's efficiency would be 11.5%.", "The remaining notes are on the crystal's structure and ground state.", "A non-collinear magnetic order, of which none was calculated, is likely to be lower.", "Without a U, the gap in r²SCAN of a compound with moments on an open d shell can be several times too narrow.", "The ground state leaves out spin–orbit coupling, which is strong on Ru, and can change or remove the moments, and with them the order and any gap."]}, "run_times": {"this_property": ["HSE06 single point with band energies (24 atoms, 32 k-points, bands at 8 k-points, spin-polarised): 48 s on 16 vCPUs (AMD EPYC).", "r²SCAN single point with independent-particle optics (24 atoms, 168 k-points, 175 bands, k·p interpolation between the k-points, spin-polarised): 3.6 min on 16 vCPUs (Intel Xeon).", "r²SCAN single point with independent-particle optics (24 atoms, 168 k-points, 1 k-point for the optics, 40 empty bands, spin-polarised): 43 s on 16 vCPUs (Intel Xeon).", "Together these used 82 vCPU-minutes."]}}